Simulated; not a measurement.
{"formula": "MoIr", "space_group": "Pmma", "property": "surface energy and work function", "of": {"face": "(1 0 0)", "termination": "MoIr, with MoIr at 2.22 Å beneath it as cut"}, "method": {"name": "r²SCAN on a slab", "program": "dft", "known_error": "In our r²SCAN tests, work functions were 0.2 eV too low on average and up to 0.7 (37 faces of 16 crystals), and five elements' mean surface energies within 21% of measurement; compounds' are untested."}, "notes": ["The surface stress is rough: in our test on one face of a metal, it went from 0.8 to 1.9 N/m with the mesh and the thickness.", "The cut breaks 30.1 Mo–Ir (2.71 Å), 7.5 Ir–Ir (2.79 Å) and 7.5 Mo–Mo (2.76 Å) bonds per nm², for the two new faces together.", "The slab is bare and stoichiometric. A learned potential (PET-OMat) chose its cut and starting positions, from which r²SCAN relaxed it. A reconstruction may have been missed, and no other thickness was tried.", "The values leave out spin–orbit coupling."], "structure": {"cell": {"a": 4.43, "b": 2.76, "c": 4.819}, "sites": [["Mo", "2e", 0.25, 0, 0.1707], ["Ir", "2f", 0.25, 0.5, 0.6756]], "relaxed_in": "r²SCAN", "starting_structure": "a measured one from the Crystallography Open Database", "slab": {"atoms": 16, "thickness_A": 17.7, "surface_cell": {"a": 2.76, "b": 4.82, "gamma": 90.0}}}, "values": {"surface_energy_J_per_m2": 2.68, "work_function_eV": 4.81, "tensile_surface_stress_averaged_over_directions_N_per_m": 2.6, "outer_atoms_move_out_from_slab_middle_A": {"Mo": -0.11, "Ir": -0.05}}, "ground_state": {"method": "r²SCAN", "program": "dft", "energy_above_hull_meV_per_atom": 0, "magnetic_order": "none"}, "run_times": {"this_property": ["The learned potential PET-OMat, screening and relaxations of candidate slabs, 3 runs (at most 112 atoms): from 18 s (1 face) to 72 s (12 faces) on 16 vCPUs (Intel Xeon), summing to 1.9 min.", "r²SCAN relaxation in a fixed cell, 3 runs (cell with vacuum): from 39 s (12 atoms, 126 k-points, 3 steps) to 2.0 min (20 atoms, 84 k-points, 5 steps) on 16 vCPUs, summing to 3.9 min.", "r²SCAN single point, 3 runs (cell with vacuum): from 15 s (12 atoms, 260 k-points) to 43 s (20 atoms, 180 k-points) on 16 vCPUs, summing to 96 s.", "r²SCAN single point, 3 runs (4 atoms): from 22 s (3,640 k-points) to 97 s (3,600 k-points) on 4 vCPUs, summing to 3.0 min.", "Together these used 2.2 vCPU-hours.", "These runs were for 3 cuts of its faces together."]}}